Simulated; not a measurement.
{"formula": "FeN", "space_group": "F-43m", "property": "surface energy and band edges", "of": {"face": "(3 3 1)", "terminations": ["half a plane of Fe, with half a plane of N at 0.25 Å and Fe at 1.02 Å beneath it as cut", "half a plane of N, with half a plane of Fe at 0.25 Å and N at 1.02 Å beneath it as cut"]}, "method": {"name": "r²SCAN on a slab", "program": "dft", "known_error": "Magnets with a gap are untested, and on ten faces of other crystals ionisation energies were on average 0.8 eV too low in r²SCAN and 0.4 eV off in HSE06, and up to 1.7 and 1.1 too low."}, "notes": ["The slab was started in the crystal's magnetic order, and no other was tried at the face.", "The band edges given are the crystal's own.", "The surface stress is rough: in our test on one face of a metal, it went from 0.8 to 1.9 N/m with the mesh and the thickness.", "The moments are sizes, for each element's outermost atoms, however deep those lie. Each is within a sphere whose radius is about 0.4 of its atom's shortest bond, so a change in that bond at the face changes the value by that alone.", "The cut isn't flat, but goes round some atoms.", "The cut breaks 14.0 Fe–N (1.92 Å) bonds per nm², for the two new faces together.", "The slab's two sides differ, so its energy and stress are their means, and any pair of numbers is in the order of the terminations.", "The slab's atoms weren't shaken in DFT, so any distortion that orders the orbitals at the face may have been missed. In our tests with a U on six faces whose ions have a choice of orbitals, shaking lowered two surface energies, by 12 and 23%.", "The slab is bare and stoichiometric. A learned potential (PET-OMat) chose its cut and starting positions, from which r²SCAN relaxed it, with its middle held. A reconstruction may have been missed.", "The remaining notes are on the crystal's structure and ground state.", "r²SCAN can choose the wrong magnetic order, or give one to a crystal that really has none."], "caution": "Some of these results are doubtful; see the notes after them.", "structure": {"cell": {"a": 4.441}, "sites": [["Fe", "4a", 0, 0, 0], ["N", "4c", 0.25, 0.25, 0.25]], "relaxed_in": "r²SCAN", "starting_structure": "a measured one from the Crystallography Open Database", "slab": {"atoms": 120, "thickness_A": 15.3, "surface_cell": {"a": 6.29, "b": 13.64, "gamma": 90.0}}}, "values": {"mean_surface_energy_J_per_m2": 1.76, "ionisation_energy_eV": [4.22, 5.06], "electron_affinity_eV": [4.08, 4.93], "work_function_eV": [4.18, 5.02], "mean_tensile_surface_stress_averaged_over_directions_N_per_m": 0.7, "outer_atoms_move_out_from_slab_middle_A": [{"Fe": -0.14}, {"N": -0.14}], "moment_within_spheres_of_topmost_atoms_μB": [{"Fe": 2.79}, {"Fe": 2.68}], "their_moment_within_spheres_in_the_crystal_μB": [{"Fe": 3.18}, {"Fe": 3.18}]}, "ground_state": {"method": "r²SCAN", "program": "dft", "energy_above_hull_meV_per_atom": 0, "magnetic_order": "antiferromagnetic"}, "notes_on_the_results": {"notes": ["The slab has no gap. That may be because its faces have states of their own or charge passes between them, but also because its d or f electrons have filled other orbitals than in the crystal, so all its values are doubtful.", "A calculation of the band edges in HSE06 failed.", "Another cut of this face gives 1.75 J/m², as the mean of its two sides.", "The remaining notes are on the crystal's structure and ground state.", "Its volume ends 10% larger than in the measured structure from which it began, which is beyond the usual error.", "In its magnetic order, a distortion strains the crystal by up to 0.3%, which is averaged out in the structure that is given.", "Calculated moments can open a gap as narrow as this crystal's in one that is really a metal, as r²SCAN's do in TaSe₂, though a real gap may also be wider."]}, "run_times": {"this_property": ["The learned potential PET-OMat, first guess at the structure, which DFT may not use (8 atoms): 9 s on 4 vCPUs (AMD EPYC).", "The learned potential PET-OMat, screening and relaxations of candidate slabs, 3 runs (at most 96 atoms): from 27 s (1 face) to 75 s (7 faces) on 16 vCPUs (AMD EPYC), summing to 2.4 min.", "r²SCAN single point, 18 runs (spin-polarised): from 14 s (8 atoms, 495 k-points) to 9.0 min (80 atoms, 36 k-points, cell with vacuum) on 16 vCPUs (AMD EPYC), summing to 48 min.", "r²SCAN single point, 3 runs (spin-polarised): from 16 s (8 atoms, 396 k-points) to 34 s (32 atoms, 9 k-points, cell with vacuum) on 4 vCPUs (AMD EPYC), summing to 80 s.", "r²SCAN single point, 2 runs (120 atoms, 36 k-points, spin-polarised, cell with vacuum): 4.9 to 8.7 min each on 32 vCPUs (AMD EPYC).", "r²SCAN relaxation in a fixed cell, 11 runs (spin-polarised, cell with vacuum): from 44 s (32 atoms, 25 k-points, 5 steps) to 9.2 min (120 atoms, 18 k-points, 7 steps) on 16 vCPUs (AMD EPYC), summing to 35 min.", "HSE06 single point with band energies (8 atoms, 75 k-points, bands at 5 k-points, spin-polarised): 25 s on 16 vCPUs (AMD EPYC).", "r²SCAN single point with band energies, 2 runs (8 atoms, bands at 1 k-point, spin-polarised): 5 s (75 k-points) and 7 s (245 k-points) on 4 vCPUs (AMD EPYC).", "r²SCAN single point with band energies (48 atoms, 36 k-points, bands at 38 k-points, spin-polarised, cell with vacuum): 2.4 min on 16 vCPUs (AMD EPYC).", "HSE06 single point, with its SCF unconverged, 4 runs (32 atoms, spin-polarised, cell with vacuum): from 2.7 min (9 k-points) to 11 min (16 k-points) on 16 vCPUs (AMD EPYC), summing to 23 min.", "HSE06 single point, with its SCF unconverged, 4 runs (80 atoms, 8 k-points, spin-polarised, cell with vacuum): 42 to 51 min each on 32 vCPUs (AMD EPYC), summing to 3.1 h.", "Together these used 135 vCPU-hours.", "These runs were for 4 cuts of its faces together."]}}